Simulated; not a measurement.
{"series": "A film of a polar (Pca2₁) fluorite-type crystal (001), 8 cation planes thick, at the polar bulk's lattice, between Ti-ended TiC(111) electrodes", "what_changes": "the film", "about": "These values are gathered from the members' own records, and the series may have further members that aren't given here. A pair of members is compared in the methods that have both. The methods disagree on it if two put it in opposite orders, each by more than any stated margin, and it's otherwise too close to tell if one is within that margin. Signs are counted likewise. A percentage is null where the mean size is within the margin. Agreement between methods doesn't show that they're right.", "quantities": [{"quantity": "the electron barrier at the top electrode, with the polarisation pointing towards it, with HSE06's band edges, in eV", "methods_and_checks": ["Each is a shorted, periodic stack at 0 K, relaxed in r²SCAN+rVV10 in VASP from one domain, with interfaces that the learned potential PET-MAD proposed. The other methods are single points on that structure. The electrodes are strained onto the film, by amounts and in cells that can differ between members. An alloy is one ordered arrangement. A stack with an electrode of pure Fe, Co or Ni has collinear spin, and any other has no spin, even if it's magnetic. A barrier is the distance from the Fermi level to the film's band edge, extrapolated to its outermost cations along the straight line of the electrostatic potential at its middle's atoms, whose slope is the field. In a polar (001) fluorite that line is fitted with a tail from each face, which falls to 31% a plane, so its field is the one that the middle would have without the faces' distortions. The values with HSE06's edges are r²SCAN+rVV10's, moved by HSE06's shift of the edge in the film's bulk, so for one bulk their changes are r²SCAN+rVV10's own. These ideal interfaces miss our marks against measured ones, which are rough, oxidised and full of defects. Our 52 barriers with HSE06's edges are a mean of 0.6 eV (28%) off, counting three that we couldn't calculate as wholly wrong, and their changes between electrodes 0.47 eV (94%), with 71% of signs right. In GaN the Fermi level always came out too near the valence band, by up to 1.2 eV. In our own tests, HSE06 in the whole stack differed from its edges alone by a mean of 0.15 eV, and by up to 0.7 (25%). An electrode twice as thick moved two stacks' barriers by up to 0.07 eV (3%), and Quantum ESPRESSO matched VASP's PBEsol barriers to a mean of 0.01 eV (under 1%). Faces of nearly the same energy can have very different barriers, and the search can miss a lower one. Between HfO₂, Hf₀.₅Zr₀.₅O₂ and ZrO₂ on one electrode, beyond the usual shift between those films, 30% of the barriers differed by over 0.25 eV (14% of their mean), and the worst by 2.5 eV, which can reverse the change on switching. So such a difference may come from the face that was found, and not from the film or electrode."], "members": [{"member": "HfO₂", "note": "Its cell has 79 Å², with an electrode strained by up to 2%. The film is reconstructed at the face that the polarisation points towards, which can move a barrier by several tenths of an eV. It has doubts on spin.", "HSE06's edges on r²SCAN+rVV10's line-up": 0.97}, {"member": "Hf₀.₅Zr₀.₅O₂", "note": "Its cell has 79 Å², with an electrode strained by up to 1%. The film is reconstructed at the face that the polarisation points towards, which can move a barrier by several tenths of an eV.", "HSE06's edges on r²SCAN+rVV10's line-up": 0.77}, {"member": "ZrO₂", "note": "Its cell has 80 Å², with an electrode strained by up to 1%. The film is reconstructed at the face that the polarisation points towards, which can move a barrier by several tenths of an eV.", "HSE06's edges on r²SCAN+rVV10's line-up": 0.81}]}, {"quantity": "the electron barrier at the top electrode, with the polarisation pointing towards it, in eV", "methods_and_checks": ["Each is a shorted, periodic stack at 0 K, relaxed in r²SCAN+rVV10 in VASP from one domain, with interfaces that the learned potential PET-MAD proposed. The other methods are single points on that structure. The electrodes are strained onto the film, by amounts and in cells that can differ between members. An alloy is one ordered arrangement. A stack with an electrode of pure Fe, Co or Ni has collinear spin, and any other has no spin, even if it's magnetic. A barrier is the distance from the Fermi level to the film's band edge, extrapolated to its outermost cations along the straight line of the electrostatic potential at its middle's atoms, whose slope is the field. In a polar (001) fluorite that line is fitted with a tail from each face, which falls to 31% a plane, so its field is the one that the middle would have without the faces' distortions. These ideal interfaces miss our marks against measured ones, which are rough, oxidised and full of defects. Our 52 barriers with HSE06's edges are a mean of 0.6 eV (28%) off, counting three that we couldn't calculate as wholly wrong, and their changes between electrodes 0.47 eV (94%), with 71% of signs right. In GaN the Fermi level always came out too near the valence band, by up to 1.2 eV. In our own tests, HSE06 in the whole stack differed from its edges alone by a mean of 0.15 eV, and by up to 0.7 (25%). An electrode twice as thick moved two stacks' barriers by up to 0.07 eV (3%), and Quantum ESPRESSO matched VASP's PBEsol barriers to a mean of 0.01 eV (under 1%). Faces of nearly the same energy can have very different barriers, and the search can miss a lower one. Between HfO₂, Hf₀.₅Zr₀.₅O₂ and ZrO₂ on one electrode, beyond the usual shift between those films, 30% of the barriers differed by over 0.25 eV (14% of their mean), and the worst by 2.5 eV, which can reverse the change on switching. So such a difference may come from the face that was found, and not from the film or electrode."], "members": [{"member": "HfO₂", "note": "Its cell has 79 Å², with an electrode strained by up to 2%. The film is reconstructed at the face that the polarisation points towards, which can move a barrier by several tenths of an eV. It has doubts on spin.", "r²SCAN+rVV10": 0.55, "PBEsol": 0.47, "LDA": 0.44, "RPBE": 0.52, "TASK": 0.75}, {"member": "Hf₀.₅Zr₀.₅O₂", "note": "Its cell has 79 Å², with an electrode strained by up to 1%. The film is reconstructed at the face that the polarisation points towards, which can move a barrier by several tenths of an eV.", "r²SCAN+rVV10": 0.35, "PBEsol": 0.29, "LDA": 0.28, "RPBE": 0.29, "TASK": 0.4}, {"member": "ZrO₂", "note": "Its cell has 80 Å², with an electrode strained by up to 1%. The film is reconstructed at the face that the polarisation points towards, which can move a barrier by several tenths of an eV.", "r²SCAN+rVV10": 0.4, "PBEsol": 0.34, "LDA": 0.33, "RPBE": 0.34, "TASK": 0.45}], "agreement": {"margin": 0.05, "all methods": {"on_each_member's_sign": {"agree": 3, "disagree": 0}, "on_each_pair's_order": {"agree": 2, "disagree": 0, "too_close_to_tell": 1}}, "PBEsol against r²SCAN+rVV10": {"on_each_member's_sign": {"agree": 3, "disagree": 0}, "on_each_pair's_order": {"agree": 2, "disagree": 0, "too_close_to_tell": 1}, "mean_difference": -0.0667, "mean_absolute_difference_as_percent_of_the_mean_size": 15.4, "mean_absolute_difference_in_changes_between_members_as_percent_of_their_mean_size": 10.0}, "LDA against r²SCAN+rVV10": {"on_each_member's_sign": {"agree": 3, "disagree": 0}, "on_each_pair's_order": {"agree": 2, "disagree": 0, "too_close_to_tell": 1}, "mean_difference": -0.0833, "mean_absolute_difference_as_percent_of_the_mean_size": 19.2, "mean_absolute_difference_in_changes_between_members_as_percent_of_their_mean_size": 20.0}, "RPBE against r²SCAN+rVV10": {"on_each_member's_sign": {"agree": 3, "disagree": 0}, "on_each_pair's_order": {"agree": 2, "disagree": 0, "too_close_to_tell": 1}, "mean_difference": -0.05, "mean_absolute_difference_as_percent_of_the_mean_size": 11.5, "mean_absolute_difference_in_changes_between_members_as_percent_of_their_mean_size": 15.0}, "TASK against r²SCAN+rVV10": {"on_each_member's_sign": {"agree": 3, "disagree": 0}, "on_each_pair's_order": {"agree": 2, "disagree": 0, "too_close_to_tell": 1}, "mean_difference": 0.1, "mean_absolute_difference_as_percent_of_the_mean_size": 23.1, "mean_absolute_difference_in_changes_between_members_as_percent_of_their_mean_size": 75.0}}}, {"quantity": "the electron barrier at the top electrode, with the polarisation pointing away from it, with HSE06's band edges, in eV", "methods_and_checks": ["Each is a shorted, periodic stack at 0 K, relaxed in r²SCAN+rVV10 in VASP from one domain, with interfaces that the learned potential PET-MAD proposed. The other methods are single points on that structure. The electrodes are strained onto the film, by amounts and in cells that can differ between members. An alloy is one ordered arrangement. A stack with an electrode of pure Fe, Co or Ni has collinear spin, and any other has no spin, even if it's magnetic. A barrier is the distance from the Fermi level to the film's band edge, extrapolated to its outermost cations along the straight line of the electrostatic potential at its middle's atoms, whose slope is the field. In a polar (001) fluorite that line is fitted with a tail from each face, which falls to 31% a plane, so its field is the one that the middle would have without the faces' distortions. The values with HSE06's edges are r²SCAN+rVV10's, moved by HSE06's shift of the edge in the film's bulk, so for one bulk their changes are r²SCAN+rVV10's own. These ideal interfaces miss our marks against measured ones, which are rough, oxidised and full of defects. Our 52 barriers with HSE06's edges are a mean of 0.6 eV (28%) off, counting three that we couldn't calculate as wholly wrong, and their changes between electrodes 0.47 eV (94%), with 71% of signs right. In GaN the Fermi level always came out too near the valence band, by up to 1.2 eV. In our own tests, HSE06 in the whole stack differed from its edges alone by a mean of 0.15 eV, and by up to 0.7 (25%). An electrode twice as thick moved two stacks' barriers by up to 0.07 eV (3%), and Quantum ESPRESSO matched VASP's PBEsol barriers to a mean of 0.01 eV (under 1%). Faces of nearly the same energy can have very different barriers, and the search can miss a lower one. Between HfO₂, Hf₀.₅Zr₀.₅O₂ and ZrO₂ on one electrode, beyond the usual shift between those films, 30% of the barriers differed by over 0.25 eV (14% of their mean), and the worst by 2.5 eV, which can reverse the change on switching. So such a difference may come from the face that was found, and not from the film or electrode."], "members": [{"member": "HfO₂", "note": "Its cell has 79 Å², with an electrode strained by up to 2%. The film is reconstructed at the face that the polarisation points towards, which can move a barrier by several tenths of an eV. It has doubts on spin.", "HSE06's edges on r²SCAN+rVV10's line-up": 1.5}, {"member": "Hf₀.₅Zr₀.₅O₂", "note": "Its cell has 79 Å², with an electrode strained by up to 1%. The film is reconstructed at the face that the polarisation points towards, which can move a barrier by several tenths of an eV.", "HSE06's edges on r²SCAN+rVV10's line-up": 1.24}, {"member": "ZrO₂", "note": "Its cell has 80 Å², with an electrode strained by up to 1%. The film is reconstructed at the face that the polarisation points towards, which can move a barrier by several tenths of an eV.", "HSE06's edges on r²SCAN+rVV10's line-up": 0.94}]}, {"quantity": "the electron barrier at the top electrode, with the polarisation pointing away from it, in eV", "methods_and_checks": ["Each is a shorted, periodic stack at 0 K, relaxed in r²SCAN+rVV10 in VASP from one domain, with interfaces that the learned potential PET-MAD proposed. The other methods are single points on that structure. The electrodes are strained onto the film, by amounts and in cells that can differ between members. An alloy is one ordered arrangement. A stack with an electrode of pure Fe, Co or Ni has collinear spin, and any other has no spin, even if it's magnetic. A barrier is the distance from the Fermi level to the film's band edge, extrapolated to its outermost cations along the straight line of the electrostatic potential at its middle's atoms, whose slope is the field. In a polar (001) fluorite that line is fitted with a tail from each face, which falls to 31% a plane, so its field is the one that the middle would have without the faces' distortions. These ideal interfaces miss our marks against measured ones, which are rough, oxidised and full of defects. Our 52 barriers with HSE06's edges are a mean of 0.6 eV (28%) off, counting three that we couldn't calculate as wholly wrong, and their changes between electrodes 0.47 eV (94%), with 71% of signs right. In GaN the Fermi level always came out too near the valence band, by up to 1.2 eV. In our own tests, HSE06 in the whole stack differed from its edges alone by a mean of 0.15 eV, and by up to 0.7 (25%). An electrode twice as thick moved two stacks' barriers by up to 0.07 eV (3%), and Quantum ESPRESSO matched VASP's PBEsol barriers to a mean of 0.01 eV (under 1%). Faces of nearly the same energy can have very different barriers, and the search can miss a lower one. Between HfO₂, Hf₀.₅Zr₀.₅O₂ and ZrO₂ on one electrode, beyond the usual shift between those films, 30% of the barriers differed by over 0.25 eV (14% of their mean), and the worst by 2.5 eV, which can reverse the change on switching. So such a difference may come from the face that was found, and not from the film or electrode."], "members": [{"member": "HfO₂", "note": "Its cell has 79 Å², with an electrode strained by up to 2%. The film is reconstructed at the face that the polarisation points towards, which can move a barrier by several tenths of an eV. It has doubts on spin.", "r²SCAN+rVV10": 1.07, "PBEsol": 0.9, "LDA": 0.88, "RPBE": 1.02, "TASK": 1.41}, {"member": "Hf₀.₅Zr₀.₅O₂", "note": "Its cell has 79 Å², with an electrode strained by up to 1%. The film is reconstructed at the face that the polarisation points towards, which can move a barrier by several tenths of an eV.", "r²SCAN+rVV10": 0.82, "PBEsol": 0.71, "LDA": 0.67, "RPBE": 0.73, "TASK": 1.01}, {"member": "ZrO₂", "note": "Its cell has 80 Å², with an electrode strained by up to 1%. The film is reconstructed at the face that the polarisation points towards, which can move a barrier by several tenths of an eV.", "r²SCAN+rVV10": 0.53, "PBEsol": 0.46, "LDA": 0.44, "RPBE": 0.47, "TASK": 0.61}], "agreement": {"margin": 0.05, "all methods": {"on_each_member's_sign": {"agree": 3, "disagree": 0}, "on_each_pair's_order": {"agree": 3, "disagree": 0}}, "PBEsol against r²SCAN+rVV10": {"on_each_member's_sign": {"agree": 3, "disagree": 0}, "on_each_pair's_order": {"agree": 3, "disagree": 0}, "mean_difference": -0.117, "mean_absolute_difference_as_percent_of_the_mean_size": 14.5, "mean_absolute_difference_in_changes_between_members_as_percent_of_their_mean_size": 18.5}, "LDA against r²SCAN+rVV10": {"on_each_member's_sign": {"agree": 3, "disagree": 0}, "on_each_pair's_order": {"agree": 3, "disagree": 0}, "mean_difference": -0.143, "mean_absolute_difference_as_percent_of_the_mean_size": 17.8, "mean_absolute_difference_in_changes_between_members_as_percent_of_their_mean_size": 18.5}, "RPBE against r²SCAN+rVV10": {"on_each_member's_sign": {"agree": 3, "disagree": 0}, "on_each_pair's_order": {"agree": 3, "disagree": 0}, "mean_difference": -0.0667, "mean_absolute_difference_as_percent_of_the_mean_size": 8.3, "mean_absolute_difference_in_changes_between_members_as_percent_of_their_mean_size": 7.4}, "TASK against r²SCAN+rVV10": {"on_each_member's_sign": {"agree": 3, "disagree": 0}, "on_each_pair's_order": {"agree": 3, "disagree": 0}, "mean_difference": 0.203, "mean_absolute_difference_as_percent_of_the_mean_size": 25.2, "mean_absolute_difference_in_changes_between_members_as_percent_of_their_mean_size": 48.1}}}, {"quantity": "the upward polarisation in the film's middle, as a share of the bulk's at the same strain, after relaxing from the upward state", "methods_and_checks": ["Each is a shorted, periodic stack at 0 K, relaxed in r²SCAN+rVV10 in VASP from one domain, with interfaces that the learned potential PET-MAD proposed. The other methods are single points on that structure. The electrodes are strained onto the film, by amounts and in cells that can differ between members. An alloy is one ordered arrangement. A stack with an electrode of pure Fe, Co or Ni has collinear spin, and any other has no spin, even if it's magnetic. The barriers' changes on switching also miss our mark. Eight are a mean of 0.7 eV (130%) from measured ones, which is worse than guessing no change. SrRuO₃'s screening length on BaTiO₃ is 2.1 and 3.4 times two measured ones. An electrode twice as thick moved two stacks' changes by 0.05 eV (14 and 10%). Faces of nearly the same energy can have very different barriers, and the search can miss a lower one. Between HfO₂, Hf₀.₅Zr₀.₅O₂ and ZrO₂ on one electrode, beyond the usual shift between those films, 30% of the barriers differed by over 0.25 eV (14% of their mean), and the worst by 2.5 eV, which can reverse the change on switching. So such a difference may come from the face that was found, and not from the film or electrode."], "members": [{"member": "HfO₂", "note": "Its cell has 79 Å², with an electrode strained by up to 2%. The film is reconstructed at the face that the polarisation points towards, which can move a barrier by several tenths of an eV. It has doubts on spin.", "r²SCAN+rVV10": 0.93}, {"member": "Hf₀.₅Zr₀.₅O₂", "note": "Its cell has 79 Å², with an electrode strained by up to 1%. The film is reconstructed at the face that the polarisation points towards, which can move a barrier by several tenths of an eV.", "r²SCAN+rVV10": 0.92}, {"member": "ZrO₂", "note": "Its cell has 80 Å², with an electrode strained by up to 1%. The film is reconstructed at the face that the polarisation points towards, which can move a barrier by several tenths of an eV.", "r²SCAN+rVV10": 0.98}]}, {"quantity": "the top electrode's electron barrier with the polarisation pointing away from it, less that with it pointing towards it, in eV", "methods_and_checks": ["Each is a shorted, periodic stack at 0 K, relaxed in r²SCAN+rVV10 in VASP from one domain, with interfaces that the learned potential PET-MAD proposed. The other methods are single points on that structure. The electrodes are strained onto the film, by amounts and in cells that can differ between members. An alloy is one ordered arrangement. A stack with an electrode of pure Fe, Co or Ni has collinear spin, and any other has no spin, even if it's magnetic. A barrier is the distance from the Fermi level to the film's band edge, extrapolated to its outermost cations along the straight line of the electrostatic potential at its middle's atoms, whose slope is the field. In a polar (001) fluorite that line is fitted with a tail from each face, which falls to 31% a plane, so its field is the one that the middle would have without the faces' distortions. A cubic electrode on a perovskite starts from one registry in both polarities, and otherwise each polarity has its own lowest interfaces. A change in their bonding can outweigh the imperfect screening, and reverse the sign. The barriers' changes on switching also miss our mark. Eight are a mean of 0.7 eV (130%) from measured ones, which is worse than guessing no change. SrRuO₃'s screening length on BaTiO₃ is 2.1 and 3.4 times two measured ones. An electrode twice as thick moved two stacks' changes by 0.05 eV (14 and 10%). Faces of nearly the same energy can have very different barriers, and the search can miss a lower one. Between HfO₂, Hf₀.₅Zr₀.₅O₂ and ZrO₂ on one electrode, beyond the usual shift between those films, 30% of the barriers differed by over 0.25 eV (14% of their mean), and the worst by 2.5 eV, which can reverse the change on switching. So such a difference may come from the face that was found, and not from the film or electrode."], "members": [{"member": "HfO₂", "note": "Its cell has 79 Å², with an electrode strained by up to 2%. The film is reconstructed at the face that the polarisation points towards, which can move a barrier by several tenths of an eV. It has doubts on spin.", "r²SCAN+rVV10": 0.53, "PBEsol": 0.43, "LDA": 0.44, "RPBE": 0.5, "TASK": 0.66}, {"member": "Hf₀.₅Zr₀.₅O₂", "note": "Its cell has 79 Å², with an electrode strained by up to 1%. The film is reconstructed at the face that the polarisation points towards, which can move a barrier by several tenths of an eV.", "r²SCAN+rVV10": 0.48, "PBEsol": 0.42, "LDA": 0.39, "RPBE": 0.43, "TASK": 0.61}, {"member": "ZrO₂", "note": "Its cell has 80 Å², with an electrode strained by up to 1%. The film is reconstructed at the face that the polarisation points towards, which can move a barrier by several tenths of an eV.", "r²SCAN+rVV10": 0.13, "PBEsol": 0.11, "LDA": 0.11, "RPBE": 0.12, "TASK": 0.16}], "agreement": {"margin": 0.05, "all methods": {"on_each_member's_sign": {"agree": 3, "disagree": 0}, "on_each_pair's_order": {"agree": 2, "disagree": 0, "too_close_to_tell": 1}}, "PBEsol against r²SCAN+rVV10": {"on_each_member's_sign": {"agree": 3, "disagree": 0}, "on_each_pair's_order": {"agree": 2, "disagree": 0, "too_close_to_tell": 1}, "mean_difference": -0.06, "mean_absolute_difference_as_percent_of_the_mean_size": 15.8, "mean_absolute_difference_in_changes_between_members_as_percent_of_their_mean_size": 20.0}, "LDA against r²SCAN+rVV10": {"on_each_member's_sign": {"agree": 3, "disagree": 0}, "on_each_pair's_order": {"agree": 2, "disagree": 0, "too_close_to_tell": 1}, "mean_difference": -0.0667, "mean_absolute_difference_as_percent_of_the_mean_size": 17.5, "mean_absolute_difference_in_changes_between_members_as_percent_of_their_mean_size": 17.5}, "RPBE against r²SCAN+rVV10": {"on_each_member's_sign": {"agree": 3, "disagree": 0}, "on_each_pair's_order": {"agree": 2, "disagree": 0, "too_close_to_tell": 1}, "mean_difference": -0.03, "mean_absolute_difference_as_percent_of_the_mean_size": 7.9, "mean_absolute_difference_in_changes_between_members_as_percent_of_their_mean_size": 10.0}, "TASK against r²SCAN+rVV10": {"on_each_member's_sign": {"agree": 3, "disagree": 0}, "on_each_pair's_order": {"agree": 2, "disagree": 0, "too_close_to_tell": 1}, "mean_difference": 0.0967, "mean_absolute_difference_as_percent_of_the_mean_size": 25.4, "mean_absolute_difference_in_changes_between_members_as_percent_of_their_mean_size": 25.0}}}, {"quantity": "the top electrode's effective screening length, in Å", "methods_and_checks": ["Each is a shorted, periodic stack at 0 K, relaxed in r²SCAN+rVV10 in VASP from one domain, with interfaces that the learned potential PET-MAD proposed. The other methods are single points on that structure. The electrodes are strained onto the film, by amounts and in cells that can differ between members. An alloy is one ordered arrangement. A stack with an electrode of pure Fe, Co or Ni has collinear spin, and any other has no spin, even if it's magnetic. A barrier is the distance from the Fermi level to the film's band edge, extrapolated to its outermost cations along the straight line of the electrostatic potential at its middle's atoms, whose slope is the field. In a polar (001) fluorite that line is fitted with a tail from each face, which falls to 31% a plane, so its field is the one that the middle would have without the faces' distortions. The effective screening length is ε₀ times the barrier's change on switching, over the displacement field's. A cubic electrode on a perovskite starts from one registry in both polarities, and otherwise each polarity has its own lowest interfaces. A change in their bonding can outweigh the imperfect screening, and reverse the sign. The barriers' changes on switching also miss our mark. Eight are a mean of 0.7 eV (130%) from measured ones, which is worse than guessing no change. SrRuO₃'s screening length on BaTiO₃ is 2.1 and 3.4 times two measured ones. An electrode twice as thick moved two stacks' changes by 0.05 eV (14 and 10%). Faces of nearly the same energy can have very different barriers, and the search can miss a lower one. Between HfO₂, Hf₀.₅Zr₀.₅O₂ and ZrO₂ on one electrode, beyond the usual shift between those films, 30% of the barriers differed by over 0.25 eV (14% of their mean), and the worst by 2.5 eV, which can reverse the change on switching. So such a difference may come from the face that was found, and not from the film or electrode."], "members": [{"member": "HfO₂", "note": "Its cell has 79 Å², with an electrode strained by up to 2%. The film is reconstructed at the face that the polarisation points towards, which can move a barrier by several tenths of an eV. It has doubts on spin.", "r²SCAN+rVV10": 0.047}, {"member": "Hf₀.₅Zr₀.₅O₂", "note": "Its cell has 79 Å², with an electrode strained by up to 1%. The film is reconstructed at the face that the polarisation points towards, which can move a barrier by several tenths of an eV.", "r²SCAN+rVV10": 0.043}, {"member": "ZrO₂", "note": "Its cell has 80 Å², with an electrode strained by up to 1%. The film is reconstructed at the face that the polarisation points towards, which can move a barrier by several tenths of an eV.", "r²SCAN+rVV10": 0.011}]}, {"quantity": "the field along the polarisation, in MV/cm", "methods_and_checks": ["Each is a shorted, periodic stack at 0 K, relaxed in r²SCAN+rVV10 in VASP from one domain, with interfaces that the learned potential PET-MAD proposed. The other methods are single points on that structure. The electrodes are strained onto the film, by amounts and in cells that can differ between members. An alloy is one ordered arrangement. A stack with an electrode of pure Fe, Co or Ni has collinear spin, and any other has no spin, even if it's magnetic. A barrier is the distance from the Fermi level to the film's band edge, extrapolated to its outermost cations along the straight line of the electrostatic potential at its middle's atoms, whose slope is the field. In a polar (001) fluorite that line is fitted with a tail from each face, which falls to 31% a plane, so its field is the one that the middle would have without the faces' distortions. A cubic electrode on a perovskite starts from one registry in both polarities, and otherwise each polarity has its own lowest interfaces. A change in their bonding can outweigh the imperfect screening, and reverse the sign. The barriers' changes on switching also miss our mark. Eight are a mean of 0.7 eV (130%) from measured ones, which is worse than guessing no change. SrRuO₃'s screening length on BaTiO₃ is 2.1 and 3.4 times two measured ones. An electrode twice as thick moved two stacks' changes by 0.05 eV (14 and 10%). Faces of nearly the same energy can have very different barriers, and the search can miss a lower one. Between HfO₂, Hf₀.₅Zr₀.₅O₂ and ZrO₂ on one electrode, beyond the usual shift between those films, 30% of the barriers differed by over 0.25 eV (14% of their mean), and the worst by 2.5 eV, which can reverse the change on switching. So such a difference may come from the face that was found, and not from the film or electrode."], "members": [{"member": "HfO₂", "note": "Its cell has 79 Å², with an electrode strained by up to 2%. The film is reconstructed at the face that the polarisation points towards, which can move a barrier by several tenths of an eV. It has doubts on spin.", "r²SCAN+rVV10": -3.03, "PBEsol": -2.49, "LDA": -2.51, "RPBE": -2.88, "TASK": -3.82}, {"member": "Hf₀.₅Zr₀.₅O₂", "note": "Its cell has 79 Å², with an electrode strained by up to 1%. The film is reconstructed at the face that the polarisation points towards, which can move a barrier by several tenths of an eV.", "r²SCAN+rVV10": -2.73, "PBEsol": -2.39, "LDA": -2.23, "RPBE": -2.49, "TASK": -3.48}, {"member": "ZrO₂", "note": "Its cell has 80 Å², with an electrode strained by up to 1%. The film is reconstructed at the face that the polarisation points towards, which can move a barrier by several tenths of an eV.", "r²SCAN+rVV10": -0.72, "PBEsol": -0.64, "LDA": -0.64, "RPBE": -0.7, "TASK": -0.94}], "agreement": {"margin": 0.3, "all methods": {"on_each_member's_sign": {"agree": 3, "disagree": 0}, "on_each_pair's_order": {"agree": 2, "disagree": 0, "too_close_to_tell": 1}}, "PBEsol against r²SCAN+rVV10": {"on_each_member's_sign": {"agree": 3, "disagree": 0}, "on_each_pair's_order": {"agree": 2, "disagree": 0, "too_close_to_tell": 1}, "mean_difference": 0.32, "mean_absolute_difference_as_percent_of_the_mean_size": 14.8, "mean_absolute_difference_in_changes_between_members_as_percent_of_their_mean_size": 19.9}, "LDA against r²SCAN+rVV10": {"on_each_member's_sign": {"agree": 3, "disagree": 0}, "on_each_pair's_order": {"agree": 2, "disagree": 0, "too_close_to_tell": 1}, "mean_difference": 0.367, "mean_absolute_difference_as_percent_of_the_mean_size": 17.0, "mean_absolute_difference_in_changes_between_members_as_percent_of_their_mean_size": 19.0}, "RPBE against r²SCAN+rVV10": {"on_each_member's_sign": {"agree": 3, "disagree": 0}, "on_each_pair's_order": {"agree": 2, "disagree": 0, "too_close_to_tell": 1}, "mean_difference": 0.137, "mean_absolute_difference_as_percent_of_the_mean_size": 6.3, "mean_absolute_difference_in_changes_between_members_as_percent_of_their_mean_size": 9.5}, "TASK against r²SCAN+rVV10": {"on_each_member's_sign": {"agree": 3, "disagree": 0}, "on_each_pair's_order": {"agree": 2, "disagree": 0, "too_close_to_tell": 1}, "mean_difference": -0.587, "mean_absolute_difference_as_percent_of_the_mean_size": 27.2, "mean_absolute_difference_in_changes_between_members_as_percent_of_their_mean_size": 24.7}}}]}